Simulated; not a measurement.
{"formula": "K3ClF2", "space_group": "Immm", "property": "refractive index and optical absorption", "method": {"name": "r²SCAN+rVV10 by independent particles, moved to HSE06's gap, without excitons, local fields, phonons or spin–orbit coupling", "program": "dft", "known_error": "In our tests on 54 crystals with direct gaps over 1.2 eV, it missed the refractive index measured below the gap by 3% on average, while Abbe numbers were about a quarter too high, and absorption near the edge was often only half the measured."}, "notes": ["The onsets rest on HSE06's gap, which is too narrow in such halides, and leave out excitons, which lower a real edge and so take back part of that error. In our tests on five, that gap lay from 1.5 eV under the measured edge of absorption to 0.3 above it.", "The remaining notes are on the crystal's structure and ground state.", "The gap of a halide in r²SCAN+rVV10 is typically 25 to 35% too narrow, by our tests."], "values": {"refractive_index_at_long_wavelengths": 1.46, "electronic_permittivity": 2.13, "refractive_index_at_589_nm": 1.47, "birefringence_at_long_wavelengths": 0.005, "birefringence_at_589_nm": 0.006, "abbe_number": 64, "onset_of_direct_absorption_at_1_per_μm_eV": 6.92, "onset_above_band_gap_eV": 0.23, "onset_of_direct_absorption_at_10_per_μm_eV": 7.67, "direct_absorption_at_589_nm_per_μm": 0, "efficiency_of_an_ideal_solar_cell_0.5_μm_thick_by_direct_absorption_percent": 0.0}, "structure": {"cell": {"a": 4.024, "b": 5.169, "c": 13.375}, "sites": [["K", "2a", 0, 0, 0], ["K", "4j", 0.5, 0, 0.3077], ["Cl", "2c", 0.5, 0.5, 0], ["F", "4i", 0, 0, 0.1886]], "relaxed_in": "r²SCAN+rVV10", "starting_structure": "a calculated one from the Alexandria database"}, "ground_state": {"method": "r²SCAN+rVV10", "program": "dft", "energy_above_hull_meV_per_atom": 38, "magnetic_order": "none"}, "notes_on_the_results": {"notes": ["Every transition is moved up by 0.89 eV, which makes the least direct gap 6.69 eV, as in HSE06. That is also its band gap.", "The transition across r²SCAN+rVV10's least direct gap, at Γ, is weak: its Kane energy 2|p|²/m is 0.94 eV, as a mean over polarisations (2.8 along a, 0.00 along b and 0.00 along c). The first transition at that point whose mean Kane energy is 1 eV or more lies 0.34 eV higher.", "Some polarisation reaches 1 per μm at 6.71 eV, and at 7.04 eV all of them do, a spread of 0.33 eV. By axis, it is first reached at 6.71 eV along a, 7.04 eV along b and 7.01 eV along c.", "Up to 14 eV, the mean ε₂, smoothed by 0.1 eV, has peaks of 2.3 at 9.5 eV and 2.1 at 12.0 eV."]}, "run_times": {"this_property": ["HSE06 single point with band energies (6 atoms, 48 k-points, bands at 2 k-points): 11 s on 16 vCPUs (Intel Xeon).", "r²SCAN+rVV10 single point with independent-particle optics (6 atoms, 144 k-points, 53 bands, k·p interpolation between the k-points): 18 s on 4 vCPUs (Intel Xeon).", "r²SCAN+rVV10 single point with independent-particle optics (6 atoms, 144 k-points, 1 k-point for the optics, 18 empty bands): 13 s on 4 vCPUs (Intel Xeon).", "Together these used 5.0 vCPU-minutes."]}}